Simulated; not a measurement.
{"formula": "Cu6InO8Cl", "space_group": "Fm-3m", "property": "Bader charges", "method": {"name": "r²SCAN, with Bader's analysis of the density", "program": "our DFT code", "known_error": "In our tests on over 100 crystals, our DFT code's and VASP's mean charges of an element differed by 0.01 e in the median, and by about 0.3 e at most, in perchlorates, where our DFT code's match a calculation with all the electrons."}, "notes": ["A Bader charge is not an oxidation state: in a salt it's usually smaller, and in an alloy it also counts how the atoms share the space.", "Our own script averages the atoms' charges, and gives any maximum of the density on a bond between two like atoms of a non-metal or metalloid to those atoms.", "Electrons between the atoms, as in an electride, count as an atom's unless the density has a maximum there.", "The remaining notes are on the crystal's structure and ground state.", "Without a U, r²SCAN can turn an insulating oxide or halide with moments into a metal.", "r²SCAN can give a metal moments that are too large, or that the real one lacks, and can choose the wrong order."], "caution": "The crystal's structure or ground state is in some doubt; see the notes after the results.", "values": {"mean_charges_e": {"Cu": 1.21, "In": 2.01, "Cl": -0.77, "O": -1.07}, "mean_basin_volumes_Å3": {"Cu": 10.4, "In": 10.8, "Cl": 28.1, "O": 10.9}}, "structure": {"cell": {"a": 9.099}, "sites": [["Cu", "24d", 0, 0.25, 0.25], ["In", "4a", 0, 0, 0], ["Cl", "4b", 0.5, 0.5, 0.5], ["O", "32f", 0.1427, 0.1427, 0.1427]], "relaxed_in": "r²SCAN", "starting_structure": "a calculated one from the Materials Project"}, "ground_state": {"method": "r²SCAN", "program": "our DFT code", "energy_above_hull_meV_per_atom": 0, "magnetic_order": "ferrimagnetic", "kind_of_order_is_decided_in_this_method": false}, "notes_on_the_results": {"notes": ["The remaining notes are on the crystal's structure and ground state.", "The magnetic order is undecided, since the lowest states are too close to rank with confidence.", "In its magnetic order, a distortion strains the crystal by up to 0.5% and shifts atoms by up to 0.03 Å, which is averaged out in the structure that is given."]}, "run_times": {"this_property": ["Our DFT code, r²SCAN single point with Bader charges (16 atoms, 8×8×8 k-mesh, spin-polarised): 69 s on 16 vCPUs (AMD EPYC)."]}}